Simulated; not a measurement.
{"formula": "Sc5As3", "space_group": "P6_3/mcm", "property": "magnetic ordering temperature, exchange couplings and magnons", "method": {"name": "r²SCAN linear response, with a classical Monte Carlo", "program": "The DFT code and UppASD 6.0.2"}, "notes": ["The spins are turned slightly, with all the electrons free to relax, and the energy is mapped on E = −Σ J e·e over pairs of unit vectors, so a positive J favours parallel spins.", "The model leaves out anisotropy, which can hold a collinear order against a small gain.", "The Curie–Weiss temperature is much rougher than an ordering temperature, and can have the wrong sign where couplings compete.", "A coupling's neighbours are the number of such pairs that an atom of its first site has, on average.", "An element's sites are numbered as they come in the structure."], "caution": "Some of these results are doubtful; see the notes after them.", "values": {"neel_temperature_K": null, "mean_field_temperature_K": null, "curie_weiss_temperature_K": 159, "model_keeps_the_order": false, "magnon_bandwidth_meV": null, "mean_spins_with_what_they_induce_μB": {"Sc1": 0.54}, "chief_couplings": [{"pair": "Sc1–Sc1", "distance_Å": 2.84, "neighbours": 2, "spins": "parallel", "J_meV": 17.3}, {"pair": "Sc1–Sc1", "distance_Å": 4.59, "neighbours": 3, "spins": "opposed", "J_meV": -2.2}, {"pair": "Sc1–Sc1", "distance_Å": 5.39, "neighbours": 6, "spins": "opposed", "J_meV": 1.1}, {"pair": "Sc1–Sc1", "distance_Å": 5.68, "neighbours": 2, "spins": "parallel", "J_meV": 3.4}, {"pair": "Sc1–Sc1", "distance_Å": 7.94, "neighbours": 6, "spins": "parallel", "J_meV": -0.6}, {"pair": "Sc1–Sc1", "distance_Å": 8.43, "neighbours": 12, "spins": "parallel", "J_meV": 0.6}]}, "structure": {"cell": {"a": 7.942, "c": 5.678}, "sites": [["Sc", "4d", "1/3", "2/3", 0], ["Sc", "6g", 0.2498, 0, 0.25], ["As", "6g", 0.6159, 0, 0.25]], "relaxed_in": "r²SCAN", "starting_structure": "a calculated one from the Alexandria database"}, "ground_state": {"method": "r²SCAN", "program": "dft", "energy_above_hull_meV_per_atom": 11, "magnetic_order": "antiferromagnetic", "kind_of_order_is_decided_in_this_method": false}, "notes_on_the_results": {"notes": ["In this calculation it is a metal.", "All of one atom's couplings add up to: Sc1 +40.8 meV. In such a sum each counts as positive where it favours this order. The model fades them out between 12 and 24 Å, and each sum is of the faded ones, though the chief couplings are given whole. In the model, parallel spins lie 0.09 meV per spin below this order, with the structure held.", "Cooled in UppASD, the model ends in another collinear order, 0.09 meV per spin below this order. That gain is 0.4% of the cooled state's energy. In that state the Sc1–Sc1 pairs at 4.59 Å that are opposed in this order have a mean cosine of +1.00, and the Sc1–Sc1 pairs at 5.39 Å that are opposed in this order have a mean cosine of +1.00.", "In a classical Monte Carlo (UppASD) the cooled state orders at 50 K, against 159 K in mean field. Since that state isn't the collinear order that was calculated, neither of its temperatures is given as a value. Couplings from small turns may not hold so far from the calculated order, so they suggest only that turning some spins would lower it. Moments this small change their size as they turn, which the model leaves out, so the temperatures may be wrong by a factor of two or more.", "The response is on a k-mesh of 441 points, with a smearing of 0.1 eV.", "A metal's distant couplings converge slowly. In our test on 142 metals of up to 16 atoms, by the force theorem, a k-mesh 1.5 times as fine, with the couplings faded out by 36 Å, changed the mean-field temperature by a median 1%. It changed those stiffnesses and magnon speeds that we would give as values by a median 3%, and one in ten by over 14%, and it reversed the order's stability against small turns in 9 of the metals.", "The remaining notes are on the crystal's structure and ground state.", "The crystal lies 11 meV per atom above another structure of this formula, one from the Materials Project in space group Pnma.", "The magnetic order is undecided, since the lowest states are too close to rank with confidence. DFT often gives a metal weak moments that the real one lacks, so this one's may not be real."]}, "run_times": {"this_property": ["r²SCAN single point (16 atoms, 80 k-points, spin-polarised, light settings): 12 s on 4 vCPUs (AMD EPYC).", "r²SCAN single point with exchange couplings (16 atoms, 441 k-points, spin-polarised): 7.3 min on 16 vCPUs (Intel Xeon).", "UppASD, classical Heisenberg Monte Carlo temperature scan with the model's ground state (4 spins and 1,508 couplings per cell, supercells of some thousands of spins): 11 min on 2 vCPUs (AMD EPYC).", "Together these used 2.3 vCPU-hours."]}}